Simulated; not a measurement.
{"material": "amorphous SiO₂/largely crystalline HfO₂ with an oxide layer of 50% Rb and 50% Ta", "family": "dipole layers between amorphous silica and largely crystalline hafnia", "design": {"dopant": "Rb", "codopant": "Ta", "share": 50}, "added_cations_1e14_per_cm2": {"Rb": 3.63, "Ta": 3.63}, "method": "Learned potentials made this structure. NEP89 quenched the two films, and PET-MAD relaxed them, and then, with every mass set to 25 u, melted the middle of the stack at 5000 K, held it at 3200 K for 4.5 ps, cooled it to 1400 K in 9 ps and then to 100 K, and relaxed it. r²SCAN at 500 eV (PAW, Γ point, dipole correction) then relaxed it for up to 12 steps, towards 0.12 eV/Å. Atoms tagged 0 stayed where the potentials put them, and those tagged 2 moved as one body. The undoped stacks' and crystalline oxides' values were calculated beforehand in the DFT code, with the same PAW files. A threshold shift is the vacuum step of a blank, which is the same stack with a layer of HfO₂, less this stack's.", "check_against_measurements": "This method missed its check: for six elements, differences between mean shifts were 0.32 V off, where 0.25 was allowed and predicting no change gives 0.44. That supports a large change's direction, and not its size. The other quantities are unchecked. No measured shift was compared for Rb.", "limits": "There is no silicon channel, gate metal or fixed charge, and the layer was put at the interface by hand. The potentials have no explicit long-range electrostatics. PET-MAD's energies favour large dipoles more than r²SCAN's do, so it probably exaggerates differences between layers. The slab's free faces can set its gap. The melt's height is fixed by an assumed volume for each oxide, which the added thickness mostly repeats.", "note": "This is one small glass. Its step scatters from glass to glass by 0.6 to 1.2 V, depending on the layer, so only the mean of many is a prediction. A state's shares are as the DFT code divides it among the atoms, and another division would give other shares.", "zero_of_the_shifts": "The blank only adds HfO₂ to HfO₂, which should shift nothing, yet its vacuum step lies 0.26 ± 0.05 V from that of the stack with no layer, for an unknown cause. So the zero of these shifts is unsure by about that much, and those from the blank were mostly more negative than the measured ones.", "threshold_shift_of_all_cells_V": {"mean": -1.18, "standard_error": 0.084, "cells": 128, "mean_from_the_stack_with_no_layer": -0.916}, "r2SCAN": {"vacuum_step_hafnia_less_silica_eV": -0.715, "slab_gap_eV": 3.394, "highest_filled_state_shares": {"O": 0.94, "Si": 0.03, "Hf": 0.02, "Rb": 0.01, "Ta": 0.0}, "lowest_empty_state_shares": {"O": 0.34, "Si": 0.0, "Hf": 0.18, "Rb": 0.0, "Ta": 0.48}, "threshold_shift_V": -1.107, "largest_force_left_eV_per_angstrom": 0.116, "dopants": {"Rb": {"effective_coordination_number": 7.95, "oxygen_bond_angstrom": 3.167, "share_of_its_oxygens_on_Si": 0.74, "share_of_its_oxygens_on_Hf": 0.29}, "Ta": {"effective_coordination_number": 4.75, "oxygen_bond_angstrom": 1.946, "share_of_its_oxygens_on_Si": 0.05, "share_of_its_oxygens_on_Hf": 0.91}}, "Si_O_Si_bridges": 46, "oxygens_on_one_Si": 5, "O_O_bonds": 0}, "structure_from_the_learned_potentials": {"cell_angstrom": [10.5, 10.5, 29.0], "elements": "O O Si O O O O O O Si Si Si Si O O Si O Si O O O Si Si O O Si O O Si O O O O Si O Si Si O O Si O O O O O O O O Si O O O Si O O O O Si Si Si Si O Si Si O O O O O Si O O Hf O O Hf O Hf Hf O O O Hf Hf O O Hf O Hf O Hf O O O Hf O Hf O O O O O Hf O O O O O O O O O O O O O O O O Hf O O Hf Hf O O O Hf O O Hf Hf O O O Hf O O Hf Hf O Hf Hf Hf O Rb O Rb O Ta Rb O Rb O Ta O O Ta Ta O O O O O", "tags": "11001001010010001110111011101010100111100110100101100101011000010011101021212121212121112222221211111221222211121111211111121122221122221221212211111111111111111111", "positions_angstrom": [[0.812, 3.746, 12.121], [4.403, 8.449, 9.616], [0.344, 5.976, 5.929], [9.718, 9.804, 5.117], [4.694, 2.09, 9.968], [4.152, 6.838, 7.616], [7.251, 0.693, 5.002], [9.298, 4.585, 10.622], [0.529, 8.757, 7.236], [6.987, 10.114, 11.094], [0.458, 9.596, 8.608], [3.5, 6.407, 6.189], [5.337, 5.414, 11.543], [6.832, 5.11, 6.479], [0.654, 3.058, 7.66], [5.507, 4.121, 6.347], [6.927, 10.292, 9.488], [9.785, 8.796, 11.148], [7.862, 5.719, 8.808], [6.113, 8.684, 7.621], [2.199, 2.549, 9.683], [5.394, 3.438, 9.435], [7.794, 4.855, 10.18], [4.323, 5.068, 5.732], [0.486, 9.844, 11.725], [1.965, 9.708, 11.076], [4.694, 6.873, 11.748], [5.189, 3.599, 7.855], [0.789, 2.102, 8.983], [5.562, 2.706, 5.475], [5.033, 4.626, 12.849], [8.28, 10.356, 7.205], [6.98, 1.04, 11.792], [6.818, 10.139, 7.888], [4.544, 0.043, 5.085], [3.301, 2.055, 10.823], [4.697, 3.063, 13.534], [5.691, 9.297, 11.673], [9.717, 9.106, 9.512], [5.759, 1.071, 5.639], [3.595, 9.379, 7.236], [6.942, 5.675, 11.286], [6.972, 3.479, 9.835], [9.48, 6.137, 6.858], [3.614, 2.732, 12.241], [8.721, 3.647, 7.209], [3.735, 7.748, 5.227], [1.758, 9.208, 9.533], [0.486, 8.895, 5.602], [10.174, 2.236, 10.141], [10.148, 7.353, 11.622], [1.92, 6.02, 6.406], [4.563, 8.34, 8.04], [8.841, 2.76, 12.42], [1.916, 9.595, 5.157], [4.718, 4.735, 10.182], [0.292, 7.362, 5.032], [4.466, 8.356, 11.218], [7.58, 1.934, 12.994], [8.717, 0.44, 5.734], [3.476, 9.358, 5.607], [0.119, 4.393, 5.45], [10.071, 3.192, 6.444], [9.994, 3.309, 11.412], [9.642, 1.796, 5.732], [0.574, 0.648, 8.232], [2.97, 8.652, 11.799], [2.785, 0.571, 11.166], [6.377, 2.808, 13.556], [8.234, 5.179, 7.346], [8.299, 9.316, 11.616], [5.866, 0.78, 7.235], [6.56, 5.866, 22.472], [9.471, 1.664, 16.672], [4.812, 6.98, 22.181], [4.63, 4.603, 19.786], [6.559, 4.494, 23.944], [6.585, 1.51, 18.714], [1.313, 3.203, 23.572], [6.462, 8.261, 20.177], [3.062, 4.494, 23.943], [6.571, 0.292, 20.353], [8.312, 8.453, 23.568], [3.33, 4.526, 16.48], [1.314, 9.708, 21.985], [3.639, 2.16, 17.009], [8.419, 4.579, 19.79], [9.204, 9.378, 16.055], [3.06, 5.866, 22.469], [3.061, 9.744, 23.944], [10.062, 0.62, 22.468], [10.061, 4.496, 23.944], [3.062, 2.053, 23.998], [6.562, 7.303, 23.997], [1.312, 9.717, 19.696], [1.313, 4.458, 21.988], [9.912, 8.116, 17.377], [1.227, 8.951, 17.625], [4.425, 1.511, 14.283], [3.512, 9.642, 16.025], [0.926, 6.019, 18.286], [8.31, 4.458, 21.989], [8.312, 3.202, 23.571], [2.999, 8.532, 19.392], [10.062, 2.055, 23.996], [3.061, 7.302, 23.994], [4.812, 1.731, 22.181], [10.062, 7.306, 23.996], [6.453, 9.956, 15.677], [10.071, 0.477, 20.304], [5.116, 2.707, 19.415], [8.31, 9.708, 21.984], [0.057, 3.556, 18.709], [6.627, 1.692, 16.738], [6.623, 6.724, 16.052], [10.099, 8.56, 19.514], [8.311, 6.982, 22.18], [10.082, 5.484, 20.427], [6.581, 5.389, 20.153], [4.782, 0.666, 15.968], [3.078, 5.78, 20.369], [10.054, 6.561, 16.092], [9.896, 1.639, 18.578], [6.561, 0.617, 22.471], [5.146, 5.257, 17.912], [3.148, 0.38, 20.335], [10.061, 9.746, 23.937], [1.313, 8.453, 23.568], [4.811, 9.704, 21.987], [1.313, 1.734, 22.181], [8.164, 9.259, 19.9], [1.471, 4.608, 19.9], [4.812, 4.456, 21.986], [6.562, 2.053, 23.997], [6.562, 9.744, 23.943], [4.812, 8.45, 23.57], [4.782, 0.352, 18.394], [8.311, 1.734, 22.18], [3.061, 0.617, 22.472], [3.118, 8.205, 17.239], [1.311, 6.983, 22.179], [4.826, 9.367, 19.859], [10.06, 5.868, 22.472], [4.812, 3.202, 23.57], [8.532, 5.124, 17.863], [1.271, 5.878, 9.824], [3.951, 3.865, 14.799], [1.354, 1.823, 14.166], [2.912, 4.022, 18.419], [3.24, 1.882, 18.901], [7.67, 7.451, 13.682], [2.733, 2.983, 20.415], [1.56, 6.106, 13.464], [1.444, 1.036, 18.561], [10.432, 5.03, 17.133], [8.201, 0.121, 18.322], [3.041, 6.493, 16.287], [8.057, 0.404, 15.956], [6.444, 6.771, 17.767], [8.169, 2.64, 19.376], [8.234, 1.01, 14.187], [8.068, 7.805, 18.256], [5.082, 8.097, 17.988], [1.28, 4.203, 16.104]]}, "structure_after_r2SCAN": {"cell_angstrom": [10.5, 10.5, 29.0], "elements": "O O Si O O O O O O Si Si Si Si O O Si O Si O O O Si Si O O Si O O Si O O O O Si O Si Si O O Si O O O O O O O O Si O O O Si O O O O Si Si Si Si O Si Si O O O O O Si O O Hf O O Hf O Hf Hf O O O Hf Hf O O Hf O Hf O Hf O O O Hf O Hf O O O O O Hf O O O O O O O O O O O O O O O O Hf O O Hf Hf O O O Hf O O Hf Hf O O O Hf O O Hf Hf O Hf Hf Hf O Rb O Rb O Ta Rb O Rb O Ta O O Ta Ta O O O O O", "tags": "11001001010010001110111011101010100111100110100101100101011000010011101021212121212121112222221211111221222211121111211111121122221122221221212211111111111111111111", "positions_angstrom": [[0.731, 3.626, 12.157], [4.368, 8.47, 9.608], [0.344, 5.976, 5.929], [9.718, 9.804, 5.117], [4.638, 2.021, 9.902], [4.152, 6.838, 7.616], [7.251, 0.693, 5.002], [9.202, 4.525, 10.729], [0.529, 8.757, 7.236], [6.95, 10.054, 11.089], [0.458, 9.596, 8.608], [3.5, 6.407, 6.189], [5.248, 5.366, 11.535], [6.832, 5.11, 6.479], [0.654, 3.058, 7.66], [5.507, 4.121, 6.347], [6.915, 10.262, 9.487], [9.756, 8.776, 11.119], [7.882, 5.682, 8.827], [6.113, 8.684, 7.621], [2.15, 2.572, 9.673], [5.355, 3.383, 9.427], [7.735, 4.82, 10.195], [4.323, 5.068, 5.732], [0.452, 9.809, 11.727], [1.931, 9.689, 11.078], [4.543, 6.8, 11.669], [5.189, 3.599, 7.855], [0.752, 2.099, 8.98], [5.562, 2.706, 5.475], [4.97, 4.607, 12.863], [8.28, 10.356, 7.205], [6.846, 0.993, 11.752], [6.818, 10.139, 7.888], [4.544, 0.043, 5.085], [3.255, 2.037, 10.778], [4.603, 3.022, 13.492], [5.695, 9.178, 11.67], [9.698, 9.129, 9.495], [5.759, 1.071, 5.639], [3.595, 9.379, 7.236], [6.845, 5.657, 11.258], [6.927, 3.441, 9.843], [9.48, 6.137, 6.858], [3.568, 2.744, 12.168], [8.721, 3.647, 7.209], [3.735, 7.748, 5.227], [1.739, 9.18, 9.538], [0.486, 8.895, 5.602], [10.112, 2.216, 10.115], [10.114, 7.314, 11.537], [1.92, 6.02, 6.406], [4.563, 8.34, 8.04], [8.779, 2.599, 12.448], [1.916, 9.595, 5.157], [4.649, 4.652, 10.185], [0.292, 7.362, 5.032], [4.423, 8.315, 11.206], [7.458, 1.833, 12.985], [8.717, 0.44, 5.734], [3.476, 9.358, 5.607], [0.119, 4.393, 5.45], [10.071, 3.192, 6.444], [9.907, 3.215, 11.444], [9.642, 1.796, 5.732], [0.574, 0.648, 8.232], [2.955, 8.671, 11.817], [2.711, 0.572, 11.133], [6.291, 2.77, 13.53], [8.234, 5.179, 7.346], [8.283, 9.297, 11.614], [5.866, 0.78, 7.235], [6.168, 5.678, 22.312], [9.119, 1.6, 16.552], [4.419, 6.792, 22.021], [4.235, 4.44, 19.634], [6.167, 4.305, 23.784], [6.192, 1.36, 18.587], [0.921, 3.015, 23.412], [6.16, 8.104, 20.091], [2.67, 4.306, 23.783], [6.198, 0.121, 20.194], [7.919, 8.265, 23.408], [3.054, 4.413, 16.376], [0.922, 9.52, 21.826], [3.272, 1.985, 16.858], [8.018, 4.416, 19.65], [8.974, 9.21, 16.02], [2.668, 5.678, 22.31], [2.668, 9.555, 23.784], [9.669, 0.432, 22.308], [9.669, 4.308, 23.785], [2.669, 1.865, 23.839], [6.169, 7.115, 23.837], [0.973, 9.54, 19.519], [0.92, 4.269, 21.828], [9.636, 7.828, 17.295], [0.927, 8.752, 17.502], [4.315, 1.442, 14.177], [3.221, 9.486, 15.861], [0.395, 5.883, 18.06], [7.917, 4.27, 21.829], [7.919, 3.014, 23.412], [2.676, 8.372, 19.264], [9.669, 1.867, 23.836], [2.668, 7.114, 23.835], [4.419, 1.543, 22.022], [9.669, 7.118, 23.836], [6.169, 9.78, 15.593], [9.669, 0.271, 20.143], [4.712, 2.548, 19.261], [7.917, 9.519, 21.824], [-0.407, 3.445, 18.54], [6.292, 1.535, 16.624], [6.271, 6.53, 15.822], [9.761, 8.36, 19.373], [7.918, 6.794, 22.021], [9.687, 5.326, 20.268], [6.171, 5.202, 20.024], [4.504, 0.516, 15.845], [2.667, 5.61, 20.198], [9.542, 6.31, 15.901], [9.502, 1.489, 18.446], [6.169, 0.429, 22.312], [4.769, 5.05, 17.724], [2.773, 0.228, 20.162], [9.668, 9.558, 23.778], [0.92, 8.265, 23.408], [4.419, 9.516, 21.827], [0.92, 1.546, 22.021], [7.834, 9.103, 19.733], [1.065, 4.455, 19.737], [4.42, 4.267, 21.826], [6.17, 1.865, 23.838], [6.17, 9.556, 23.783], [4.42, 8.262, 23.41], [4.433, 0.17, 18.229], [7.919, 1.546, 22.02], [2.669, 0.429, 22.312], [2.858, 8.065, 17.107], [0.919, 6.795, 22.02], [4.523, 9.166, 19.709], [9.668, 5.68, 22.312], [4.42, 3.014, 23.41], [7.972, 5.058, 17.746], [1.206, 5.776, 9.796], [3.754, 3.785, 14.719], [1.173, 1.661, 14.16], [2.499, 3.862, 18.258], [2.852, 1.716, 18.743], [7.759, 7.236, 13.636], [2.319, 2.83, 20.251], [1.583, 5.998, 13.366], [1.048, 0.889, 18.406], [9.996, 4.789, 16.9], [7.843, 0.007, 18.164], [2.695, 6.36, 16.172], [7.773, 0.187, 15.908], [6.194, 6.504, 17.539], [7.776, 2.483, 19.255], [8.009, 0.822, 14.144], [7.708, 7.712, 18.058], [4.796, 7.848, 17.886], [0.946, 4.101, 15.96]]}, "run_times": ["melt and quench of 2 cells with the learned potential PET-MAD, 64 runs (164 atoms): 2,657 to 6,683 s each on 4 vCPUs (AMD EPYC, Intel Xeon).", "r²SCAN relaxation, 128 runs (164 atoms): 102 to 1,099 s each on 16 vCPUs (AMD EPYC, Intel Xeon).", "HSE06 single point, 4 runs (164 atoms): 450 to 1,037 s each on 16 vCPUs (AMD EPYC, Intel Xeon)."]}